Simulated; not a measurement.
{"formula": "C12H14N2O3", "space_group": "P-1", "property": "electric field gradients and quadrupole couplings", "method": {"name": "r²SCAN+rVV10", "program": "dft", "known_error": "In our tests on 74 crystals, 83 quadrupole couplings of various elements lay typically 10% from the measured ones, and within 25% four times in five, though small ones can be far off."}, "notes": ["The gradients are for atoms at rest. Vzz is the tensor's principal value of largest size. A coupling is the size of eQVzz/h, for the isotope's tabulated quadrupole moment Q (Stone, IAEA, INDC(NDS)-0833, 2021). A site's number counts its element's sites in the structure's order.", "Our tests had no ²H, and no ¹⁴N in a molecule. Where water or a CH₃, NH₃ or NH₄ group turns, a measured coupling is an average, and can be far smaller.", "The remaining notes are on the crystal's structure and ground state.", "In a crystal of molecules, the gap in r²SCAN+rVV10 was typically 35 to 45% narrower than by G₀W₀ in our tests."], "caution": "Some of these results are doubtful; see the notes after them.", "values": {"sites": {"C1": {"Vzz_1e21_V_per_m2": 3.91, "asymmetry": 0.17}, "C2": {"Vzz_1e21_V_per_m2": 2.92, "asymmetry": 0.85}, "C3": {"Vzz_1e21_V_per_m2": 2.08, "asymmetry": 0.35}, "C4": {"Vzz_1e21_V_per_m2": 1.57, "asymmetry": 0.33}, "C5": {"Vzz_1e21_V_per_m2": 3.02, "asymmetry": 0.19}, "C6": {"Vzz_1e21_V_per_m2": 3.32, "asymmetry": 0.14}, "C7": {"Vzz_1e21_V_per_m2": 2.68, "asymmetry": 0.85}, "C8": {"Vzz_1e21_V_per_m2": 3.77, "asymmetry": 0.26}, "C9": {"Vzz_1e21_V_per_m2": -0.64, "asymmetry": 0.28}, "C10": {"Vzz_1e21_V_per_m2": 0.68, "asymmetry": 0.72}, "C11": {"Vzz_1e21_V_per_m2": 0.55, "asymmetry": 0.72}, "C12": {"Vzz_1e21_V_per_m2": 5.11, "asymmetry": 0.26}, "H1": {"Vzz_1e21_V_per_m2": 2.57, "asymmetry": 0.07, "isotope": "2H", "quadrupole_coupling_size_MHz": 0.178, "highest_NQR_line_MHz": 0.137}, "H2": {"Vzz_1e21_V_per_m2": 2.59, "asymmetry": 0.04, "isotope": "2H", "quadrupole_coupling_size_MHz": 0.179, "highest_NQR_line_MHz": 0.136}, "H3": {"Vzz_1e21_V_per_m2": 2.83, "asymmetry": 0.02, "isotope": "2H", "quadrupole_coupling_size_MHz": 0.196, "highest_NQR_line_MHz": 0.148}, "H4": {"Vzz_1e21_V_per_m2": 2.79, "asymmetry": 0.1, "isotope": "2H", "quadrupole_coupling_size_MHz": 0.193, "highest_NQR_line_MHz": 0.149}, "H5": {"Vzz_1e21_V_per_m2": 2.69, "asymmetry": 0.07, "isotope": "2H", "quadrupole_coupling_size_MHz": 0.186, "highest_NQR_line_MHz": 0.143}, "H6": {"Vzz_1e21_V_per_m2": 2.71, "asymmetry": 0.01, "isotope": "2H", "quadrupole_coupling_size_MHz": 0.187, "highest_NQR_line_MHz": 0.141}, "H7": {"Vzz_1e21_V_per_m2": 2.91, "asymmetry": 0.08, "isotope": "2H", "quadrupole_coupling_size_MHz": 0.201, "highest_NQR_line_MHz": 0.155}, "H8": {"Vzz_1e21_V_per_m2": 2.79, "asymmetry": 0.02, "isotope": "2H", "quadrupole_coupling_size_MHz": 0.193, "highest_NQR_line_MHz": 0.146}, "H9": {"Vzz_1e21_V_per_m2": 2.75, "asymmetry": 0.02, "isotope": "2H", "quadrupole_coupling_size_MHz": 0.19, "highest_NQR_line_MHz": 0.143}, "H10": {"Vzz_1e21_V_per_m2": 2.8, "asymmetry": 0.03, "isotope": "2H", "quadrupole_coupling_size_MHz": 0.194, "highest_NQR_line_MHz": 0.147}, "H11": {"Vzz_1e21_V_per_m2": 2.49, "asymmetry": 0.05, "isotope": "2H", "quadrupole_coupling_size_MHz": 0.172, "highest_NQR_line_MHz": 0.131}, "H12": {"Vzz_1e21_V_per_m2": 2.75, "asymmetry": 0.02, "isotope": "2H", "quadrupole_coupling_size_MHz": 0.19, "highest_NQR_line_MHz": 0.143}, "H13": {"Vzz_1e21_V_per_m2": 2.73, "asymmetry": 0.03, "isotope": "2H", "quadrupole_coupling_size_MHz": 0.189, "highest_NQR_line_MHz": 0.143}, "H14": {"Vzz_1e21_V_per_m2": 2.76, "asymmetry": 0.02, "isotope": "2H", "quadrupole_coupling_size_MHz": 0.191, "highest_NQR_line_MHz": 0.144}, "O1": {"Vzz_1e21_V_per_m2": -21.7, "asymmetry": 0.76, "isotope": "17O", "quadrupole_coupling_size_MHz": 13.4, "highest_NQR_line_MHz": 3.69}, "O2": {"Vzz_1e21_V_per_m2": -18.0, "asymmetry": 0.3, "isotope": "17O", "quadrupole_coupling_size_MHz": 11.2, "highest_NQR_line_MHz": 3.29}, "O3": {"Vzz_1e21_V_per_m2": -21.6, "asymmetry": 0.78, "isotope": "17O", "quadrupole_coupling_size_MHz": 13.4, "highest_NQR_line_MHz": 3.67}, "N1": {"Vzz_1e21_V_per_m2": -9.16, "asymmetry": 0.08, "Vzz_axis": "at 80° to its shortest bond (to C)", "isotope": "14N", "quadrupole_coupling_size_MHz": 4.53, "highest_NQR_line_MHz": 3.49}, "N2": {"Vzz_1e21_V_per_m2": -2.27, "asymmetry": 0.41, "Vzz_axis": "at 61° to its shortest bond (to O)", "isotope": "14N", "quadrupole_coupling_size_MHz": 1.12, "highest_NQR_line_MHz": 0.955}}}, "structure": {"cell": {"a": 5.312, "b": 10.093, "c": 10.085, "alpha": 81.42, "beta": 78.33, "gamma": 84.87}, "sites": [["C", "2i", 0.0228, 0.4035, 0.2657], ["C", "2i", 0.0406, 0.6476, 0.2324], ["C", "2i", 0.1301, 0.3462, 0.8601], ["C", "2i", 0.1201, 0.5173, 0.2937], ["C", "2i", 0.0982, 0.8885, 0.1706], ["C", "2i", 0.125, 0.7817, 0.4021], ["C", "2i", 0.153, 0.5852, 0.82], ["C", "2i", 0.2288, 0.4596, 0.884], ["C", "2i", 0.3081, 0.0038, 0.3216], ["C", "2i", 0.3064, 0.981, 0.1761], ["C", "2i", 0.337, 0.8694, 0.4103], ["C", "2i", 0.33, 0.4943, 0.3716], ["H", "2i", 0.0635, 0.1692, 0.5588], ["H", "2i", 0.0927, 0.0615, 0.7983], ["H", "2i", 0.0937, 0.3059, 0.3084], ["H", "2i", 0.137, 0.685, 0.465], ["H", "2i", 0.1174, 0.8665, 0.0662], ["H", "2i", 0.1254, 0.0563, 0.3623], ["H", "2i", 0.1953, 0.2501, 0.9088], ["H", "2i", 0.2748, 0.0763, 0.1128], ["H", "2i", 0.3253, 0.8816, 0.5174], ["H", "2i", 0.3655, 0.4514, 0.9514], ["H", "2i", 0.4505, 0.579, 0.366], ["H", "2i", 0.4623, 0.0683, 0.322], ["H", "2i", 0.5245, 0.8181, 0.3765], ["H", "2i", 0.4941, 0.9365, 0.1309], ["O", "2i", 0.1681, 0.8141, 0.7973], ["O", "2i", 0.3796, 0.386, 0.4359], ["O", "2i", 0.4226, 0.6916, 0.9159], ["N", "2i", 0.1258, 0.7618, 0.2604], ["N", "2i", 0.2542, 0.7037, 0.8456]], "relaxed_in": "r²SCAN+rVV10", "starting_structure": "a measured one from the Crystallography Open Database"}, "ground_state": {"method": "r²SCAN+rVV10", "program": "dft", "energy_above_hull_meV_per_atom": 289, "magnetic_order": "none"}, "notes_on_the_results": {"notes": ["By Löwdin's projections, N1's p orbital along the axis of Vzz holds 1.59 electrons, and the two across it 1.17 each on average; N2's p orbital along the axis of Vzz holds 1.13 electrons, and the two across it 1.07 each on average. These counts move charge from anions to cations, so they compare only between sites with like neighbours, and to about 0.03 electron. In our tests such counts followed large changes of a gradient, but not always those of about 10%.", "Where the asymmetry is near 1, Vzz's sign and axis say little.", "The remaining notes are on the crystal's structure and ground state.", "Its volume ends 9% smaller and its cell's a ends 7% shorter than in the measured structure from which it began. The calculation leaves out thermal and zero-point expansion."]}, "run_times": {"this_property": ["r²SCAN+rVV10 single point with electric field gradients (62 atoms, 84 k-points): 26 s on 16 vCPUs (Intel Xeon).", "r²SCAN+rVV10 single point (62 atoms, 84 k-points): 38 s on 16 vCPUs (AMD EPYC).", "Together these used 17 vCPU-minutes."]}}